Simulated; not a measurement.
{"formula": "Ca2RuCu3Ge4", "space_group": "P-4m2", "property": "plasma frequency and Fermi velocity", "method": {"name": "r²SCAN", "program": "The DFT code and BoltzTraP2 26.3.1", "known_error": "In our tests on 28 metals, its plasma frequencies missed the measured ones by 13% in the median and were mostly too high, most of all in the magnets Fe and FeSn, at 1.7 and 2.6 times the measured."}, "notes": ["BoltzTraP2 interpolated the bands from 765 irreducible k-points. The sums over the Fermi surface are at 300 K, without spin–orbit coupling. The plasma frequency is Drude's, unscreened. All electrons are taken to have one mean free path λ, which isn't calculated. Correlations that make electrons heavier are left out."], "structure": {"cell": {"a": 4.097, "c": 10.312}, "sites": [["Ca", "2g", 0, 0.5, 0.2544], ["Ru", "1a", 0, 0, 0], ["Cu", "1b", 0.5, 0.5, 0], ["Cu", "2g", 0, 0.5, 0.6348], ["Ge", "1c", 0.5, 0.5, 0.5], ["Ge", "1d", 0, 0, 0.5], ["Ge", "2g", 0, 0.5, 0.8687]], "relaxed_in": "r²SCAN", "starting_structure": "a calculated one from the Alexandria database"}, "values": {"plasma_frequency_eV": 4.67, "rms_fermi_velocity_1e5_m_per_s": 5.42, "resistivity_times_mean_free_path_1e-16_ohm_m2": 13.7, "lowest_plasma_frequency_eV": 2.44, "highest_plasma_frequency_eV": 5.45, "resistivity_times_mean_free_path_along_best_axis_1e-16_ohm_m2": 10.1, "resistivity_times_mean_free_path_along_worst_axis_1e-16_ohm_m2": 49.0}, "ground_state": {"method": "r²SCAN", "program": "dft", "energy_above_hull_meV_per_atom": 59, "magnetic_order": "none"}, "notes_on_the_results": {"notes": ["The plasma frequency is 5.45 eV in the ab plane and 2.44 along c, with a root mean square of 4.67. On their own k-mesh, these sums have 0.49 states per eV and atom at the Fermi level.", "The resistivity times λ is 10.1 × 10⁻¹⁶ Ω m² in the ab plane and 49.0 along c, with a harmonic mean of 13.7."]}, "run_times": {"this_property": ["r²SCAN single point with band energies (10 atoms, 256 k-points, bands at 50 k-points): 31 s on 4 vCPUs (AMD EPYC).", "r²SCAN single point with band energies, 6 runs (10 atoms, 256 k-points): from 14 s (bands at 126 k-points) to 32 s (bands at 765 k-points) on 16 vCPUs (AMD EPYC), summing to 2.6 min.", "BoltzTraP2, band interpolation and Boltzmann transport, 4 runs (10 atoms, 7 bands): from 8 s (126 irreducible k-points) to 13 s (765 irreducible k-points) on 4 vCPUs (AMD EPYC), summing to 38 s.", "Together these used 46 vCPU-minutes."]}}